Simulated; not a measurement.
{"formula": "Sc5Si3", "space_group": "P6_3/mcm", "property": "a calculation that gave no result", "of": {"calculation": "a search for hops corrected by DFT", "settings": {"ion": "Sc", "by": "interstitial", "directions": 1}}, "method": {"name": "a search for hops corrected by DFT, for the crystal as relaxed in r²SCAN", "program": "UPET 0.3.1, and the DFT code"}, "caution": "The crystal's structure or ground state is in some doubt; see the notes after the results.", "structure": {"cell": {"a": 7.889, "c": 5.833}, "sites": [["Sc", "4d", "1/3", "2/3", 0], ["Sc", "6g", 0.2421, 0, 0.25], ["Si", "6g", 0.6058, 0, 0.25]], "relaxed_in": "r²SCAN", "starting_structure": "a calculated one from the Materials Project"}, "ground_state": {"method": "r²SCAN", "program": "dft", "energy_above_hull_meV_per_atom": 0, "magnetic_order": "none"}, "notes_on_the_results": {"notes": ["No barrier is given for interstitial Sc, since DFT moves the atoms at the two ends of one hop by over a third of its length in all, so one end may have slid into the other. The search ran in the learned potential PET-MAD, in a supercell of 48 atoms that repeats every 9.8 Å, with the crystal's lattice held. The interstitial is neutral, since the crystal is a metal. As the potential relaxes it in this supercell, without DFT, the interstitial can rest in several forms. Form A is at (0.00, 0.13, 0.03), with 3 Sc at 2.40 to 2.71 Å and 3 Si at 2.76 to 2.94 Å. Form B, which is as low, is a pair of Sc atoms 2.40 Å apart that share one Sc2 site. In r²SCAN, form A is the lowest, and form B is as low. Energies are counted from the interstitial's lowest form, and the potential's values, in the same supercell, are in brackets. Those, and the lengths of the hops, come from structures that the potential relaxed and DFT didn't. The interstitial's hops calculated in r²SCAN are one from form A to form B, in which 2 atoms move together, by 1.08 and 0.88 Å, with its saddle at 0.01 eV (0.10); one from form A to form A, of 1.08 Å in the bc plane, at 0.01 eV (0.10); one from form A to form B, in which 3 atoms move together, by 2.87, 1.57 and 1.56 Å, at 0.05 eV (0.12); one from form B to form B, in which 2 atoms move together, by 1.13 and 1.13 Å, at 0.38 eV (0.10). The potential's own energies, on structures that it relaxed and DFT didn't, give 0.10 eV in this supercell. Taken as they stand, DFT's give a path along c at 0.05 eV. That figure fails a check, so it may be far off, and doesn't count as a value. In the supercell the potential has 0.10 eV for the saddle that limits its own easiest path, and on the same structures, with no atom moved, a second potential, PET-OMat, has 0.00 eV.", "The remaining notes are on the crystal's structure and ground state.", "Learned potentials relaxed some other structures of this formula and put them higher, and DFT didn't calculate them, so one may still be lower."]}, "run_times": {"this_calculation": ["The learned potential PET-MAD, relaxations and nudged elastic bands for an interstitial's hops (49 atoms, at least 8 paths, minima and saddles relaxed again with 193 atoms): 11 min on 16 vCPUs (Intel Xeon).", "The learned potential PET-MAD, finite-difference Hessian to precondition DFT's steps, 6 runs (49 atoms): 25 to 33 s each on 4 vCPUs (Intel Xeon), summing to 3.1 min.", "r²SCAN single point, 14 runs (49 atoms, 54 k-points): 41 to 77 s each on 16 vCPUs (AMD EPYC), summing to 13 min.", "Together these used 6.5 vCPU-hours."]}}